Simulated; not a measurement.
{"formula": "Ag7AsS6", "space_group": "P2_13", "property": "the gap in a hybrid whose share of exact exchange follows the crystal's screening", "method": {"name": "a dielectric-dependent hybrid, starting from the crystal as relaxed in r²SCAN", "program": "dft", "run_in": "DD-r²SCANH with spin–orbit coupling", "in_general": "DD-r²SCANH is r²SCAN with a share 1/ε∞ of exact exchange at every range. Elements beyond Ni bring spin–orbit coupling, except beside some lanthanides. Zero-point motion, narrowing wide gaps by up to 1 eV, is omitted. Allowing for both, over 39 solids (Riemelmoser et al., 2026, Nat. Commun. 17, 8323) its mean error was 0.1 eV for gaps under 4.5 eV and 0.4 above. HSE06 rivals it only below 2 eV. The DFT code gives the permittivity and the levels, and our own scripts find the band edges among them.", "caveats": ["This hybrid has no fitted number, but its authors chose r²SCAN as its base by agreement with measured band gaps, and this crystal may have been among those compared."]}, "notes": ["The DFT code calculated the crystal as relaxed in r²SCAN, with no atom moved, in the dielectric-dependent hybrid DD-r²SCANH, which here is r²SCAN with 12.9% exact exchange at every range.", "That share is the inverse of the electronic permittivity, which by perturbation theory in r²SCAN is 7.74."], "values": {"band_gap_by_DD-r²SCANH_in_eV": 1.54, "excess_of_the_least_direct_gap_over_the_band_gap_by_DD-r²SCANH_in_eV": 0, "electronic_permittivity_by_r²SCAN": 7.74}, "structure": {"cell": {"a": 10.51}, "sites": [["Ag", "4a", 0.349, 0.349, 0.349], ["Ag", "12b", 0.0126, 0.2792, 0.0097], ["Ag", "12b", 0.0742, 0.8998, 0.7353], ["As", "4a", 0.7482, 0.7482, 0.7482], ["S", "4a", 0.217, 0.217, 0.217], ["S", "4a", 0.4819, 0.4819, 0.4819], ["S", "4a", 0.8691, 0.8691, 0.8691], ["S", "12b", 0.1294, 0.1219, 0.8631]], "relaxed_in": "r²SCAN", "starting_structure": "a measured one from the Crystallography Open Database"}, "notes_on_the_results": {"notes": ["Band gap in DD-r²SCANH, with spin–orbit coupling: 1.54 eV, direct, at Γ. Without the coupling the band gap is 1.59 eV."]}, "run_times": {"this_calculation": ["r²SCAN DFPT permittivity and Born charges with their ground state (56 atoms, 3×3×3 k-mesh, further k-points of its own for the field's response): 6.4 min on 16 vCPUs (AMD EPYC).", "r²SCAN-based global hybrid single point (56 atoms, 4 k-points): 95 s on 32 vCPUs (AMD EPYC).", "r²SCAN-based global hybrid single point with band energies (56 atoms, 4 k-points, bands at 3 k-points): 4.5 min on 32 vCPUs (AMD EPYC).", "r²SCAN+SOC single point with band energies (56 atoms, 3×3×3 k-mesh, with a search for the band edges over many further k-points): 2.4 min on 16 vCPUs (AMD EPYC).", "r²SCAN-based global hybrid+SOC single point (56 atoms, 4 k-points): 30 min on 32 vCPUs (AMD EPYC).", "Together these used 22 vCPU-hours."]}}